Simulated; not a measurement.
{"formula": "Sr2YAlTe5", "space_group": "Cmc2_1", "property": "point defect", "of": {"defect": "La on Sr's site", "site": ["Sr", "4a", 0, 0.1196, 0]}, "method": {"name": "HSE06 supercell at one k-point, with the atoms held where r²SCAN+rVV10 left them after a search in PBEsol, and corrected for its size", "program": "VASP 6.6.1, with our DFT code for the band gap and the permittivities, and pydefect 0.10.1 for the correction"}, "notes": ["Charges from +1 to −1 were calculated, in a supercell of 54 atoms whose images lie 11.9 Å apart. There, at one mean-value k-point, away from Γ, VASP relaxed eleven defect structures with PBEsol, and then, with r²SCAN+rVV10, the best at each charge that the defect held. A relaxation stops, often at its first step in the second functional, once it is predicted to gain under 4 meV more in the first or 8 meV in the second, and that gain is counted. One that runs out of steps may have up to 50 meV left. The size correction (after Kumagai and Oba) uses a static permittivity of 13.4 to 14.5 by axis. Of two sites it is on the one that is lowest at a charge of +1, by 0.03 eV in PBEsol. Its other charges were started only there, and on another site its levels may differ.", "Only the nearest neighbours are listed, so longer bonds may be left out.", "A shallow level's depth isn't the hybrid's own, since the model takes its mass and permittivity from the study in r²SCAN.", "The remaining notes are on the crystal's structure and ground state.", "The gap in r²SCAN+rVV10 is typically 20 to 30% too narrow, by our tests.", "With spin–orbit coupling a gap in r²SCAN+rVV10 is usually too narrow, so it needn't be nearer the real one than the gap without."], "caution": "Some of these results are doubtful; see the notes after them.", "structure": {"cell": {"a": 4.361, "b": 19.802, "c": 13.788}, "sites": [["Sr", "4a", 0, 0.1196, 0], ["Sr", "4a", 0, 0.1237, 0.3566], ["Y", "4a", 0, 0.2044, 0.6563], ["Al", "4a", 0, 0.4393, 0.255], ["Te", "4a", 0, 0.0429, 0.6451], ["Te", "4a", 0, 0.2945, 0.0046], ["Te", "4a", 0, 0.3124, 0.3172], ["Te", "4a", 0, 0.3554, 0.6767], ["Te", "4a", 0, 0.5014, 0.4177]], "relaxed_in": "r²SCAN+rVV10", "starting_structure": "a calculated one from the Alexandria database"}, "values": {"host_band_gap_eV": 1.76, "stable_charges": [1, 0], "further_charges_may_be_stable": true, "transition_levels": [{"charges": "+1/0", "above_valence_band_eV": 1.73, "below_conduction_band_eV": 0.03, "kind": "shallow donor"}]}, "ground_state": {"method": "r²SCAN+rVV10", "program": "our DFT code", "energy_above_hull_meV_per_atom": 9, "magnetic_order": "none"}, "notes_on_the_results": {"notes": ["VASP then ran HSE06 on two of the defect's structures and on the perfect cell, with the atoms held. Those are the states that were stable in r²SCAN or might become so, with any other spin that lay lowest in PBEsol but that neither of the two could hold, and the hybrid hasn't tested any other charge. The valence-band top is the perfect cell's highest level, moved by r²SCAN's step from its k-point to the true top, and the gap of 1.8 eV is HSE06's by our DFT code. These values leave out spin–orbit coupling, which narrows the ground state's gap by 0.24 eV.", "As the Fermi level rises through the gap, the defect's charge goes from +1 to 0. (+1/0) is shallow: no deeper state of its electron was found, and a hydrogen-like model with a calculated band mass of 0.43 free-electron masses binds it by roughly 0.03 eV. No negative state was found to be stable in the gap.", "Counting from the valence-band top, the study from r²SCAN+rVV10's energies, in the same gap, has (+1/0) shallow, about 0.03 eV from the conduction-band bottom by a hydrogen-like model.", "At a charge of +1, it has 8 Te at 3.23 to 3.79 Å, where Sr had 8 Te at 3.31 to 3.79 Å.", "In HSE06 some of the charge is in a band at a charge of 0, so that state is left out.", "Where La has a partly filled d or f shell, its levels are less sure, since its structures and spins come from semilocal functionals, and a hybrid too can misplace such a shell. At a charge of −1 the extra electrons spread widely from each of the search's usual starting structures that settled in PBEsol, whose conduction band lies too low. So four distorted starting structures were relaxed again at a k-point where that band lies 0.66 eV higher. None gave a settled structure with those electrons localised in the gap. A DX centre isn't ruled out.", "These further numbers aren't settled. A state at a charge of 0 isn't counted, since some of the charge is in a band. If it is counted, then by HSE06's own states, at +1 and 0, (+1/0) lies 0.08 eV below the conduction-band bottom. The energy of so spread an electron depends on the cell. At its one k-point, the perfect crystal's lowest empty level lies 0.24 eV above the conduction-band bottom, and the electron gains up to 0.07 eV by exchange with itself."], "on_the_method": {"known_error": "Twenty donors' levels were 0.13 eV from measured ones on average, but the eight deeper than 0.1 eV were 0.3 off and the worst 1.2."}}, "run_times": {"this_property": ["Our DFT code, r²SCAN single point, 2 runs (18 atoms): 27 s (20 k-points) and 69 s (80 k-points) on 4 vCPUs (AMD EPYC).", "Our DFT code, r²SCAN single point with band energies (18 atoms, 20 k-points, bands at 54 k-points): 29 s on 16 vCPUs (AMD EPYC).", "Our DFT code, r²SCAN single point with band energies, 3 runs (18 atoms): from 31 s (20 k-points, bands at 10 k-points) to 64 s (60 k-points, bands at 4 k-points) on 4 vCPUs, summing to 2.1 min.", "Our DFT code, HSE06 single point (18 atoms, 24 k-points): 4.6 min on 32 vCPUs (Intel Xeon).", "Our DFT code, r²SCAN DFPT Γ-point phonons, permittivity and Born charges with their ground state (18 atoms, 24 k-points, 162-point k-mesh for the density and further k-points of its own for the field's response): 4.7 min on 16 vCPUs (Intel Xeon).", "pydefect, finite-size charge corrections, 11 runs: 1 to 3 s each on 4 vCPUs, summing to 24 s.", "Its runs, timed or not, include those on the perfect crystal, and the semilocal search for the defect's structures."]}}